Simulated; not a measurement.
{"material": "amorphous SiO₂/largely crystalline HfO₂ with an oxide layer of 75% Ti and 25% Pm", "family": "dipole layers between amorphous silica and largely crystalline hafnia", "design": {"dopant": "Ti", "codopant": "Pm", "share": 25}, "added_cations_1e14_per_cm2": {"Pm": 1.81, "Ti": 5.44}, "method": "Learned potentials made this structure. NEP89 quenched the two films, and PET-MAD relaxed them, and then, with every mass set to 25 u, melted the middle of the stack at 5000 K, held it at 3200 K for 4.5 ps, cooled it to 1400 K in 9 ps and then to 100 K, and relaxed it. r²SCAN in our DFT code at 500 eV (PAW, Γ point, dipole correction) then relaxed it for up to 12 steps, towards 0.12 eV/Å. Atoms tagged 0 stayed where the potentials put them, and those tagged 2 moved as one body. The undoped stacks' and crystalline oxides' values were calculated beforehand in our DFT code, with the same PAW files. A threshold shift is the vacuum step of a blank, which is the same stack with a layer of HfO₂, less this stack's. The learned potential is poor for open 4f shells, so it melted La in place of Pm, and only the DFT relaxation tells the two apart. There Pm is trivalent, with its 4f electrons held in the core, so their levels are left out of the gap.", "check_against_measurements": "This method missed its check: for six elements, differences between mean shifts were 0.32 V off, where 0.25 was allowed and predicting no change gives 0.44. That supports a large change's direction, and not its size. The other quantities are unchecked. No measured shift was compared for Pm. Measured with Ti alone, in other stacks: about +0.25 V for 1 nm of its oxide (Maeng et al., Applied Physics Letters 96, 082905, 2010).", "limits": "There is no silicon channel, gate metal or fixed charge, and the layer was put at the interface by hand. The potentials have no explicit long-range electrostatics. PET-MAD's energies favour large dipoles more than r²SCAN's do, so it probably exaggerates differences between layers. The slab's free faces can set its gap. The melt's height is fixed by an assumed volume for each oxide, which the added thickness mostly repeats.", "note": "This is one small glass. Its step scatters from glass to glass by 0.6 to 1.2 V, depending on the layer, so only the mean of many is a prediction. A state's shares are as our DFT code divides it among the atoms, and another division would give other shares.", "caution": "Some of these results are doubtful; see the notes after them.", "zero_of_the_shifts": "The blank only adds HfO₂ to HfO₂, which should shift nothing, yet its vacuum step lies 0.26 ± 0.05 V from that of the stack with no layer, for an unknown cause. So the zero of these shifts is unsure by about that much, and those from the blank were mostly more negative than the measured ones. This layer's mean shift is negative from the blank and positive from the stack with no layer, so the calculation doesn't show which way it moves a threshold.", "threshold_shift_of_all_cells_V": {"mean": -0.133, "standard_error": 0.073, "cells": 127, "mean_from_the_stack_with_no_layer": 0.135}, "r2SCAN": {"vacuum_step_hafnia_less_silica_eV": -0.309, "slab_gap_eV": 3.374, "highest_filled_state_shares": {"O": 0.94, "Si": 0.0, "Hf": 0.03, "Ti": 0.02, "Pm": 0.0}, "lowest_empty_state_shares": {"O": 0.2, "Si": 0.0, "Hf": 0.05, "Ti": 0.75, "Pm": 0.0}, "threshold_shift_V": -1.335, "largest_force_left_eV_per_angstrom": 0.106, "dopants": {"Pm": {"effective_coordination_number": 4.97, "oxygen_bond_angstrom": 2.366, "share_of_its_oxygens_on_Si": 0.4, "share_of_its_oxygens_on_Hf": 0.5}, "Ti": {"effective_coordination_number": 4.25, "oxygen_bond_angstrom": 1.863, "share_of_its_oxygens_on_Si": 0.09, "share_of_its_oxygens_on_Hf": 0.78}}, "Si_O_Si_bridges": 44, "oxygens_on_one_Si": 7, "O_O_bonds": 0}, "structure_from_the_learned_potentials": {"cell_angstrom": [10.5, 10.5, 29.0], "elements": "O Si Si O O Si Si O O Si O O Si O O O O O Si O O O O O O O O O Si O O Si O O O Si Si O O O Si O O O Si O O Si O O Si Si Si O Si O O O O Si O O Si Si Si O Si Si O O O O O O Hf O Hf Hf O O O O Hf Hf O Hf O O O O O O Hf Hf O O Hf Hf O O Hf O O Hf Hf O O O O Hf Hf O O Hf O O Hf O O O O O Hf O O Hf O Hf O Hf O O O O Hf O O O Hf O O O O Hf O O O Ti Ti Ti O O O Ti Ti O O O Pm Pm O Ti O O O O O", "tags": "01110100000101101000111101010101000000001111011110100011100101011101100111221122212122111222121122112212222111121121112212121211122222121122112111111111111111111111111", "positions_angstrom": [[0.079, 10.281, 7.652], [7.034, 4.873, 11.247], [9.591, 5.789, 12.045], [0.814, 3.594, 9.778], [1.404, 2.57, 7.448], [5.881, 3.138, 8.827], [5.028, 10.358, 7.016], [2.867, 2.865, 5.338], [10.083, 4.404, 7.672], [9.795, 4.608, 6.06], [2.537, 8.238, 8.42], [4.794, 2.156, 9.442], [1.362, 2.436, 5.826], [9.668, 7.002, 10.936], [4.081, 2.184, 12.009], [9.0, 10.304, 5.493], [0.504, 5.033, 12.354], [5.268, 10.115, 8.595], [1.043, 3.939, 8.248], [8.203, 4.44, 5.709], [6.085, 8.922, 11.18], [2.537, 0.88, 13.782], [10.04, 1.164, 9.753], [0.587, 8.9, 10.11], [4.459, 1.349, 6.713], [9.26, 7.486, 16.052], [0.972, 0.906, 5.436], [4.433, 7.888, 9.673], [0.024, 10.211, 6.014], [0.453, 2.382, 12.006], [4.045, 9.175, 6.483], [3.754, 1.474, 10.62], [6.815, 3.069, 7.492], [0.403, 8.743, 5.493], [2.076, 5.134, 7.853], [9.358, 0.05, 8.704], [3.682, 5.298, 8.075], [0.218, 3.483, 5.3], [10.279, 6.094, 5.61], [7.656, 1.917, 5.373], [3.613, 6.715, 10.456], [2.405, 3.492, 13.465], [8.64, 4.666, 11.317], [2.213, 1.546, 10.167], [0.621, 7.326, 6.233], [4.052, 5.324, 9.639], [6.676, 6.41, 10.853], [5.016, 9.344, 10.023], [4.055, 10.407, 10.747], [2.228, 7.192, 6.023], [9.605, 8.639, 10.797], [4.264, 2.882, 6.184], [7.805, 0.562, 6.238], [8.265, 0.832, 7.783], [3.433, 2.215, 13.531], [6.599, 4.001, 9.898], [6.353, 4.527, 12.64], [6.435, 10.212, 6.234], [4.238, 3.925, 7.441], [0.836, 3.598, 13.052], [4.31, 6.599, 7.321], [1.99, 6.746, 10.242], [3.308, 7.849, 7.031], [0.694, 2.091, 10.435], [1.202, 7.758, 9.153], [8.717, 9.318, 9.536], [7.058, 3.302, 5.921], [5.892, 7.419, 11.879], [4.298, 6.858, 11.911], [5.545, 3.432, 5.304], [0.199, 7.421, 7.818], [4.617, 2.307, 14.621], [1.056, 5.913, 15.458], [3.792, 9.148, 18.584], [4.158, 3.815, 22.175], [0.276, 3.818, 23.649], [5.565, 9.154, 19.598], [3.142, 7.203, 18.372], [5.573, 5.57, 21.692], [3.044, 5.565, 21.887], [2.718, 0.314, 23.697], [4.614, 0.071, 16.604], [6.821, 2.064, 23.275], [0.43, 5.735, 19.643], [8.295, 5.566, 21.887], [6.822, 9.064, 23.275], [4.581, 5.525, 17.974], [4.493, 2.22, 17.905], [10.19, 5.144, 17.815], [7.967, 7.314, 23.699], [5.527, 3.818, 23.647], [5.57, 2.068, 21.689], [5.993, 1.208, 15.6], [1.573, 9.063, 23.276], [9.636, 0.253, 20.083], [9.836, 3.902, 20.044], [1.572, 5.564, 23.277], [4.159, 7.316, 22.176], [8.914, 6.274, 13.435], [2.051, 2.458, 19.06], [1.572, 2.064, 23.275], [0.276, 0.318, 23.648], [7.376, 2.439, 14.473], [9.409, 3.815, 22.175], [9.408, 7.317, 22.175], [0.276, 7.32, 23.651], [0.322, 2.069, 21.691], [6.704, 7.432, 15.985], [9.594, 7.229, 19.962], [7.872, 7.551, 17.673], [5.904, 5.605, 19.536], [3.045, 9.064, 21.887], [4.426, 7.212, 20.03], [8.53, 3.81, 18.387], [7.968, 0.314, 23.698], [6.536, 9.211, 17.704], [8.325, 0.447, 18.322], [4.422, 3.822, 20.012], [2.717, 7.312, 23.699], [3.044, 2.067, 21.886], [6.836, 7.467, 19.501], [8.294, 9.066, 21.887], [3.174, 0.56, 18.123], [2.718, 3.814, 23.7], [9.219, 9.287, 12.18], [9.408, 0.316, 22.174], [4.387, 0.537, 20.01], [5.783, 2.166, 19.573], [1.945, 3.632, 16.631], [4.157, 0.316, 22.174], [5.526, 0.32, 23.648], [0.323, 5.57, 21.692], [8.294, 2.066, 21.885], [5.526, 7.318, 23.65], [0.317, 8.913, 19.489], [0.322, 9.068, 21.691], [6.15, 9.936, 14.743], [10.108, 0.756, 14.58], [6.823, 5.564, 23.276], [5.573, 9.068, 21.692], [7.462, 5.538, 17.959], [6.884, 0.316, 19.727], [7.968, 3.814, 23.699], [3.3, 3.872, 18.153], [3.931, 7.749, 16.435], [8.973, 3.615, 16.321], [1.245, 8.014, 17.614], [0.418, 4.384, 16.167], [1.29, 0.159, 14.927], [8.938, 2.093, 15.212], [2.173, 5.385, 18.777], [0.912, 8.852, 14.752], [1.673, 7.478, 19.943], [0.511, 1.718, 19.666], [0.563, 7.57, 15.978], [7.006, 3.878, 19.859], [6.478, 7.423, 13.354], [9.776, 1.962, 18.287], [8.307, 8.878, 14.175], [7.127, 5.352, 14.566], [7.142, 2.223, 17.986], [5.33, 8.794, 16.176], [9.214, 9.12, 18.125], [10.451, 3.43, 14.42], [1.492, 0.09, 19.324], [8.078, 0.697, 16.229], [1.84, 0.5, 16.586]]}, "structure_after_r2SCAN": {"cell_angstrom": [10.5, 10.5, 29.0], "elements": "O Si Si O O Si Si O O Si O O Si O O O O O Si O O O O O O O O O Si O O Si O O O Si Si O O O Si O O O Si O O Si O O Si Si Si O Si O O O O Si O O Si Si Si O Si Si O O O O O O Hf O Hf Hf O O O O Hf Hf O Hf O O O O O O Hf Hf O O Hf Hf O O Hf O O Hf Hf O O O O Hf Hf O O Hf O O Hf O O O O O Hf O O Hf O Hf O Hf O O O O Hf O O O Hf O O O O Hf O O O Ti Ti Ti O O O Ti Ti O O O Pm Pm O Ti O O O O O", "tags": "01110100000101101000111101010101000000001111011110100011100101011101100111221122212122111222121122112212222111121121112212121211122222121122112111111111111111111111111", "positions_angstrom": [[0.079, 10.281, 7.652], [7.046, 4.868, 11.258], [9.607, 5.757, 11.919], [0.847, 3.571, 9.767], [1.404, 2.57, 7.448], [5.884, 3.117, 8.833], [5.028, 10.358, 7.016], [2.867, 2.865, 5.338], [10.083, 4.404, 7.672], [9.795, 4.608, 6.06], [2.537, 8.238, 8.42], [4.774, 2.124, 9.377], [1.362, 2.436, 5.826], [9.671, 6.988, 10.829], [4.038, 2.269, 11.904], [9.0, 10.304, 5.493], [0.531, 5.006, 12.173], [5.268, 10.115, 8.595], [1.043, 3.939, 8.248], [8.203, 4.44, 5.709], [6.147, 8.933, 11.107], [2.47, 0.898, 13.561], [10.025, 1.159, 9.732], [0.569, 8.92, 10.101], [4.459, 1.349, 6.713], [8.967, 7.597, 15.709], [0.972, 0.906, 5.436], [4.434, 7.905, 9.661], [0.024, 10.211, 6.014], [0.46, 2.323, 11.93], [4.045, 9.175, 6.483], [3.747, 1.462, 10.562], [6.815, 3.069, 7.492], [0.403, 8.743, 5.493], [2.076, 5.134, 7.853], [9.358, 0.05, 8.704], [3.682, 5.298, 8.075], [0.218, 3.483, 5.3], [10.279, 6.094, 5.61], [7.656, 1.917, 5.373], [3.632, 6.738, 10.467], [2.342, 3.529, 13.38], [8.65, 4.64, 11.194], [2.212, 1.472, 10.073], [0.621, 7.326, 6.233], [4.041, 5.344, 9.639], [6.7, 6.4, 10.807], [5.028, 9.353, 10.016], [4.086, 10.41, 10.769], [2.228, 7.192, 6.023], [9.568, 8.624, 10.757], [4.264, 2.882, 6.184], [7.805, 0.562, 6.238], [8.265, 0.832, 7.783], [3.362, 2.255, 13.41], [6.535, 3.958, 9.954], [6.437, 4.614, 12.697], [6.435, 10.212, 6.234], [4.238, 3.925, 7.441], [0.795, 3.59, 12.909], [4.31, 6.599, 7.321], [2.006, 6.783, 10.265], [3.308, 7.849, 7.031], [0.716, 2.05, 10.373], [1.199, 7.769, 9.165], [8.705, 9.299, 9.481], [7.058, 3.302, 5.921], [5.964, 7.445, 11.824], [4.362, 6.901, 11.903], [5.545, 3.432, 5.304], [0.199, 7.421, 7.818], [4.494, 2.37, 14.542], [0.84, 5.934, 15.214], [3.448, 9.193, 18.314], [3.825, 3.87, 21.821], [-0.057, 3.873, 23.296], [5.247, 9.221, 19.268], [2.849, 7.252, 18.003], [5.241, 5.625, 21.338], [2.711, 5.62, 21.533], [2.385, 0.369, 23.344], [4.416, 0.093, 16.432], [6.489, 2.119, 22.922], [0.107, 5.784, 19.293], [7.962, 5.621, 21.534], [6.49, 9.119, 22.922], [4.263, 5.558, 17.633], [4.126, 2.271, 17.588], [9.829, 5.169, 17.476], [7.634, 7.369, 23.345], [5.194, 3.873, 23.294], [5.238, 2.123, 21.336], [5.827, 1.278, 15.533], [1.24, 9.118, 22.923], [9.309, 0.344, 19.737], [9.507, 3.916, 19.677], [1.24, 5.619, 22.924], [3.826, 7.37, 21.823], [8.998, 6.207, 13.325], [1.694, 2.576, 18.786], [1.24, 2.119, 22.922], [-0.056, 0.373, 23.295], [7.246, 2.101, 14.078], [9.077, 3.87, 21.822], [9.076, 7.372, 21.822], [-0.057, 7.375, 23.298], [-0.011, 2.124, 21.338], [6.433, 7.464, 15.881], [9.252, 7.271, 19.544], [7.654, 7.619, 17.511], [5.575, 5.632, 19.186], [2.712, 9.119, 21.534], [4.107, 7.238, 19.674], [8.208, 3.842, 17.981], [7.635, 0.369, 23.344], [6.369, 9.325, 17.47], [8.023, 0.445, 18.023], [4.102, 3.89, 19.669], [2.384, 7.367, 23.346], [2.711, 2.122, 21.532], [6.501, 7.511, 19.213], [7.962, 9.121, 21.534], [2.865, 0.595, 17.806], [2.386, 3.869, 23.347], [9.135, 9.282, 12.112], [9.075, 0.371, 21.82], [4.055, 0.593, 19.67], [5.437, 2.191, 19.213], [1.619, 3.597, 16.333], [3.825, 0.371, 21.821], [5.193, 0.374, 23.294], [-0.009, 5.625, 21.339], [7.962, 2.121, 21.532], [5.193, 7.373, 23.297], [0.07, 8.982, 19.158], [-0.01, 9.123, 21.338], [5.943, 9.978, 14.577], [9.915, 0.709, 14.224], [6.49, 5.619, 22.923], [5.24, 9.123, 21.339], [7.17, 5.586, 17.651], [6.564, 0.42, 19.438], [7.636, 3.869, 23.346], [2.967, 3.929, 17.832], [3.663, 7.841, 16.134], [8.584, 3.725, 15.883], [0.946, 8.067, 17.274], [0.141, 4.417, 15.87], [1.125, 0.156, 14.583], [8.759, 2.045, 14.887], [1.82, 5.465, 18.358], [0.78, 8.855, 14.435], [1.344, 7.506, 19.617], [0.145, 1.837, 19.327], [0.293, 7.604, 15.638], [6.688, 3.842, 19.424], [6.605, 7.546, 13.269], [9.423, 2.033, 17.896], [8.143, 9.224, 14.089], [7.245, 5.635, 14.534], [6.719, 2.157, 17.449], [5.121, 8.839, 15.904], [8.99, 9.187, 17.819], [10.308, 3.4, 14.197], [1.16, 0.19, 18.979], [7.975, 0.594, 15.928], [1.559, 0.516, 16.256]]}, "notes_on_the_results": {"known_limit": "Where our DFT code holds a lanthanide's 4f shell in the core, it uses pslibrary's PAW files with an added f projector. That projector was set by agreement with VASP, so a repeat in VASP isn't wholly independent. "}, "run_times": ["melt and quench of 2 cells with the learned potential PET-MAD, 64 runs (167 atoms): 2,032 to 8,424 s each on 4 vCPUs (AMD EPYC, Intel Xeon).", "r²SCAN relaxation in our DFT code, 128 runs (167 atoms): 123 to 1,285 s each on 16 vCPUs (AMD EPYC, Intel Xeon).", "HSE06 single point in our DFT code, 4 runs (167 atoms): 502 to 1,219 s each on 16 vCPUs (AMD EPYC, Intel Xeon)."]}